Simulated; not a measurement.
{"material": "PbZr₀.₂₅Sn₀.₇₅O₃/LaScO₃ on PbZr₀.₂₅Sn₀.₇₅O₃(001)", "family": "junctions of perovskite oxides", "design": {"substrate": "PbZr0.25Sn0.75O3", "face": "001", "first": "PbZr0.25Sn0.75O3", "second": "LaScO3"}, "junction": "PbZr₀.₂₅Sn₀.₇₅O₃/LaScO₃ on PbZr₀.₂₅Sn₀.₇₅O₃(001)", "structure": "perovskite", "substrate": "PbZr₀.₂₅Sn₀.₇₅O₃", "face": "(001)", "method": {"program": "dft", "version": "0.2.0 for most permittivities and relaxations of superlattices", "settings": "PAW at 520 eV. Each layer is relaxed in r²SCAN as a strained bulk crystal. Its band edges are those of a dielectric-dependent hybrid, which is PBE0 with its share of exact exchange set once to the inverse of the layer's electronic permittivity in r²SCAN. r²SCAN adds the shifts from a finer k-mesh and from spin–orbit coupling. The potentials at the atoms of an r²SCAN superlattice line up the two layers, whose middles are held while the interfaces relax, and the barriers are the mean of its two interfaces'."}, "check_against_measurements": {"summary": "The barrier for holes was compared with five measured junctions (Schafranek et al., 2011; Treske et al., 2015; Baniecki et al., 2017; Kim et al., 2019; Hoffmann et al., 2026), which are too few for a verdict. Two of the five are photoemission values that their authors think 0.3 and 0.4 eV too small, and two more junctions were left out since laboratories disagree. Its mean error was 0.58 eV in a value, more than the measured values' mean size of 0.34 eV, and 0.43 eV in a change between two junctions, which beats predicting no change (0.73 eV) only through one of the five. Two barriers calculated as 1.1 eV were measured as 0.16 and 0.30 eV, and one calculated as −0.54 eV as 0.15 eV. HSE06, which hadn't been chosen beforehand, did better on the same five, with 0.37 eV in a value and 0.16 eV in a change. The barrier for electrons did worse than predicting no change, with a mean error of 1.2 eV on six junctions, whose values were derived from valence offsets and gaps, or from tunnelling fits that their authors call underestimates (Kim et al., 2017 and 2019; Cho et al., 2021). Alloys and the gaps are unchecked.", "properties": {"barrier for holes": {"bar": "missed, with too few cases, an error in a change of 0.43 eV, against a bar of 0.35 and 0.73 for predicting no change, and an error in a value of 0.58 eV, against a bar of 0.17", "least_change_taken_as_resolved": "0.75 eV"}}, "failed": {"barrier for electrons": "an error in a change of 0.83 eV, against a bar of 0.13 and 0.27 for predicting no change"}}, "warnings": "An alloy is one small ordered cell, the interfaces are undoped, and the atoms don't vibrate. Whether a layer could be grown, or would relax its strain, separate or take another structure, is untested. Each bulk layer keeps a centre of inversion, so a ferroelectric is calculated unpolarised. The superlattice's free planes can polarise. In five junctions with a titanate, barring their moves in the plane changed the r²SCAN line-up by up to 0.05 eV. Relaxed in the DFT code's r²SCAN, eleven alloys' lattice constants lay from 0.1% below to 0.8% above the interpolated ones, so an alloy's strains can be out by that much. Two B cations in equal amounts are in rock-salt order, whose gap may be far from a random alloy's. The layers share an AO plane at one interface and a BO₂ plane at the other, and the barriers are the mean of the two. Those planes leave no charge even where the cations' valences differ, so any electron gas is left out.", "definitions": "The barrier for electrons is the second layer's conduction edge less the first's, and that for holes is the first's valence edge less the second's. Of the four methods, the last is the result, and the only one that the check against measurements speaks of. The substrate only sets the lattice in the plane. Strain is positive under tension, against a lattice that in an alloy is interpolated linearly between calculated ones.", "barriers_from_the_first_layer_into_the_second_eV": {"r²SCAN": {"electrons": 0.882, "holes": 0.363}, "HSE06": {"electrons": 1.357, "holes": 0.526}, "dielectric-dependent hybrid": {"electrons": 1.431, "holes": 0.691}, "that hybrid with spin–orbit coupling": {"electrons": 1.683, "holes": 0.658}}, "calculated_alignment": "straddling (type I)", "layers": [{"material": "PbZr₀.₂₅Sn₀.₇₅O₃", "is_an_ordered_model_of_an_alloy": true, "strains_along_the_cell_vectors_in_the_plane_percent": [0.0, 0.0], "principal_strains_in_the_plane_percent": [0.0, 0.0], "strain_along_the_growth_percent": -0.15, "mean_bonds_A": {"Zr–O": 2.092, "Sn–O": 2.068}, "mean_B_O_B_angles_degrees": {"in the plane": 160.4, "across the plane": 159.6}, "electronic_permittivity_r2scan": 5.63, "share_of_exact_exchange": 0.178, "orbitals_of_the_edges_r2scan": {"valence": {"O 2p": 0.768, "Pb 6s": 0.219}, "conduction": {"O 2s": 0.156, "O 2p": 0.237, "Zr 4d": 0.027, "Sn 5s": 0.247, "Pb 6s": 0.013, "Pb 6p": 0.317}}, "gap_eV": {"r²SCAN": 3.164, "HSE06": 3.862, "dielectric-dependent hybrid": 4.02, "that hybrid with spin–orbit coupling": 3.789}, "structure_before_relaxing_A": {"symbols": ["O", "O", "O", "O", "O", "O", "O", "O", "O", "O", "O", "O", "Zr", "Sn", "Sn", "Sn", "Pb", "Pb", "Pb", "Pb"], "cell": [[5.781, 0.0, 0.0], [0.0, 5.781, 0.0], [0.0, 0.0, 8.175]], "positions": [[1.300725, 1.589775, -0.204389], [4.191225, 1.300725, 0.204389], [1.589775, 4.480275, -0.204389], [4.480275, 4.191225, 0.204389], [0.28903, 0.0, 2.04375], [2.60147, 2.8905, 2.04375], [1.300725, 1.589775, 4.291889], [4.191225, 1.300725, 3.883111], [1.589775, 4.480275, 4.291889], [4.480275, 4.191225, 3.883111], [-0.28903, 0.0, 6.13125], [3.17953, 2.8905, 6.13125], [0.0, 0.0, 0.0], [2.8905, 2.8905, 0.0], [0.0, 0.0, 4.0875], [2.8905, 2.8905, 4.0875], [2.8905, 0.0, 2.04375], [0.0, 2.8905, 2.04375], [2.8905, 0.0, 6.13125], [0.0, 2.8905, 6.13125]]}, "structure_after_relaxing_A": {"symbols": ["O", "O", "O", "O", "O", "O", "O", "O", "O", "O", "O", "O", "Zr", "Sn", "Sn", "Sn", "Pb", "Pb", "Pb", "Pb"], "cell": [[5.781, 0.0, 0.0], [0.0, 5.781, 0.0], [-0.004229, 0.02004, 8.162433]], "positions": [[1.322289, 1.609716, 7.894607], [4.182567, 1.321079, 0.269578], [1.594204, 4.479961, 7.892855], [4.454482, 4.191324, 0.267826], [0.338523, 0.023954, 2.068426], [2.499179, 2.953957, 2.05636], [1.27629, 1.623395, 4.369636], [4.162494, 1.290818, 3.782152], [1.614277, 4.510223, 4.380281], [4.500481, 4.177646, 3.792797], [5.438248, -0.003913, 6.094008], [3.277592, 2.847083, 6.106073], [0.0, 0.0, -0.0], [2.8905, 2.8905, -0.0], [-0.002114, 0.01002, 4.081217], [2.888386, 2.90052, 4.081217], [2.934814, -0.08079, 2.049847], [-0.03885, 2.828972, 2.05592], [2.841958, 0.10083, 6.112586], [0.034621, 2.972068, 6.106514]]}}, {"material": "LaScO₃", "is_an_ordered_model_of_an_alloy": false, "strains_along_the_cell_vectors_in_the_plane_percent": [0.84, 0.84], "principal_strains_in_the_plane_percent": [0.84, 0.84], "strain_along_the_growth_percent": -0.78, "mean_bonds_A": {"Sc–O": 2.112}, "mean_B_O_B_angles_degrees": {"in the plane": 149.6, "across the plane": 146.4}, "electronic_permittivity_r2scan": 4.63, "share_of_exact_exchange": 0.216, "orbitals_of_the_edges_r2scan": {"valence": {"O 2p": 0.959, "La 5p": 0.011, "La 5d": 0.02, "La 4f": 0.006}, "conduction": {"O 2p": 0.021, "Sc 3d": 0.629, "La 5d": 0.096, "La 4f": 0.253}}, "gap_eV": {"r²SCAN": 4.409, "HSE06": 5.746, "dielectric-dependent hybrid": 6.142, "that hybrid with spin–orbit coupling": 6.131}, "structure_before_relaxing_A": {"symbols": ["O", "O", "O", "O", "O", "O", "O", "O", "O", "O", "O", "O", "Sc", "Sc", "Sc", "Sc", "La", "La", "La", "La"], "cell": [[5.781, 0.0, 0.0], [0.0, 5.781, 0.0], [0.0, 0.0, 8.066545]], "positions": [[1.300725, 1.589775, -0.201681], [4.191225, 1.300725, 0.201681], [1.589775, 4.480275, -0.201681], [4.480275, 4.191225, 0.201681], [0.289026, 0.0, 2.016636], [2.601474, 2.8905, 2.016636], [1.300725, 1.589775, 4.234953], [4.191225, 1.300725, 3.831592], [1.589775, 4.480275, 4.234953], [4.480275, 4.191225, 3.831592], [-0.289026, 0.0, 6.049909], [3.179526, 2.8905, 6.049909], [0.0, 0.0, 0.0], [2.8905, 2.8905, 0.0], [0.0, 0.0, 4.033272], [2.8905, 2.8905, 4.033272], [2.8905, 0.0, 2.016636], [0.0, 2.8905, 2.016636], [2.8905, 0.0, 6.049909], [0.0, 2.8905, 6.049909]]}, "structure_after_relaxing_A": {"symbols": ["O", "O", "O", "O", "O", "O", "O", "O", "O", "O", "O", "O", "Sc", "Sc", "Sc", "Sc", "La", "La", "La", "La"], "cell": [[5.781, 0.0, 0.0], [0.0, 5.781, 0.0], [0.0, 0.0, 8.043957]], "positions": [[1.192157, 1.706819, 7.623401], [4.082657, 1.183681, 0.420555], [1.698343, 4.597319, 7.623401], [4.588843, 4.074181, 0.420555], [0.577012, 0.186956, 2.010989], [2.313488, 3.077456, 2.010989], [1.192157, 1.706819, 4.442533], [4.082657, 1.183681, 3.601423], [1.698343, 4.597319, 4.442533], [4.588843, 4.074181, 3.601423], [5.203988, -0.186956, 6.032967], [3.467512, 2.703544, 6.032967], [-0.0, 0.0, 0.0], [2.8905, 2.8905, 0.0], [0.0, 0.0, 4.021978], [2.8905, 2.8905, 4.021978], [2.941802, -0.23702, 2.010989], [-0.051302, 2.65348, 2.010989], [2.839198, 0.23702, 6.032967], [0.051302, 3.12752, 6.032967]]}}], "superlattice": {"thicknesses_A": {"LaScO₃": 22.1, "PbZr₀.₂₅Sn₀.₇₅O₃": 26.5}, "atoms_held": [1, 3, 6, 8, 11, 14, 17, 20, 23, 26, 29, 31, 34, 36, 39, 42, 45, 48, 51, 53, 56, 59, 63, 66, 70, 73, 76, 79, 82, 85, 89, 92, 95, 98, 102, 105, 108, 111, 115, 118], "structure_before_relaxing_A": {"symbols": ["O", "O", "O", "O", "O", "O", "O", "O", "O", "O", "O", "O", "O", "O", "O", "O", "O", "O", "O", "O", "O", "O", "O", "O", "O", "O", "O", "O", "O", "O", "O", "O", "O", "Sc", "Sc", "Sc", "Sc", "Sc", "Sc", "Sc", "Sc", "Sc", "Sc", "Sc", "La", "La", "La", "La", "La", "La", "La", "La", "La", "La", "La", "O", "O", "O", "O", "O", "O", "O", "O", "O", "O", "O", "O", "O", "O", "O", "O", "O", "O", "O", "O", "O", "O", "O", "O", "O", "O", "O", "O", "O", "O", "O", "O", "O", "O", "O", "O", "O", "O", "O", "Zr", "Zr", "Zr", "Sn", "Sn", "Sn", "Sn", "Sn", "Sn", "Sn", "Sn", "Sn", "Sn", "Pb", "Pb", "Pb", "Pb", "Pb", "Pb", "Pb", "Pb", "Pb", "Pb", "Pb", "Pb", "Pb"], "cell": [[5.781, 0.0, 0.0], [0.0, 5.781, 0.0], [-0.013744, 0.06513, 48.648789]], "positions": [[1.178413, 1.771949, 48.228233], [1.192157, 1.706819, 7.623401], [1.192157, 1.706819, 15.667358], [4.082657, 1.183681, 8.464512], [4.082657, 1.183681, 16.508469], [1.684599, 4.662449, 48.228233], [1.698343, 4.597319, 7.623401], [1.698343, 4.597319, 15.667358], [4.588843, 4.074181, 8.464512], [4.588843, 4.074181, 16.508469], [0.577012, 0.186956, 2.010989], [0.577012, 0.186956, 10.054946], [0.577012, 0.186956, 18.098903], [2.313488, 3.077456, 2.010989], [2.313488, 3.077456, 10.054946], [2.313488, 3.077456, 18.098903], [1.192157, 1.706819, 4.442533], [1.192157, 1.706819, 12.48649], [1.192157, 1.706819, 20.530447], [4.082657, 1.183681, 3.601423], [4.082657, 1.183681, 11.64538], [4.082657, 1.183681, 19.689337], [1.698343, 4.597319, 4.442533], [1.698343, 4.597319, 12.48649], [1.698343, 4.597319, 20.530447], [4.588843, 4.074181, 3.601423], [4.588843, 4.074181, 11.64538], [4.588843, 4.074181, 19.689337], [5.203988, 5.594044, 6.032967], [5.203988, 5.594044, 14.076924], [3.467512, 2.703544, 6.032967], [3.467512, 2.703544, 14.076924], [3.467512, 2.703544, 22.120881], [-0.0, -0.0, 0.0], [-0.0, 5.781, 8.043957], [-0.0, 5.781, 16.087914], [2.8905, 2.8905, 8.043957], [2.8905, 2.8905, 16.087914], [-0.0, 5.781, 4.021978], [-0.0, 5.781, 12.065935], [-0.0, 5.781, 20.109892], [2.8905, 2.8905, 4.021978], [2.8905, 2.8905, 12.065935], [2.8905, 2.8905, 20.109892], [2.941802, 5.54398, 2.010989], [2.941802, 5.54398, 10.054946], [2.941802, 5.54398, 18.098903], [5.729698, 2.65348, 2.010989], [5.729698, 2.65348, 10.054946], [5.729698, 2.65348, 18.098903], [2.839198, 0.23702, 6.032967], [2.839198, 0.23702, 14.076924], [0.051302, 3.12752, 6.032967], [0.051302, 3.12752, 14.076924], [0.051302, 3.12752, 22.120881], [1.325461, 1.594686, 23.893664], [1.321232, 1.614726, 32.056097], [1.317003, 1.634766, 40.21853], [4.18151, 1.326089, 24.431068], [4.177281, 1.346129, 32.593501], [4.173052, 1.366169, 40.755934], [4.182567, 1.321079, 0.269578], [1.597376, 4.464931, 23.891912], [1.593147, 4.484971, 32.054345], [1.588918, 4.505011, 40.216778], [4.453425, 4.196334, 24.429316], [4.449196, 4.216374, 32.591749], [4.444967, 4.236414, 40.754182], [4.454482, 4.191324, 0.267826], [0.337466, 5.809964, 26.229916], [0.333237, 0.049004, 34.392349], [0.329008, 0.069044, 42.554782], [2.498122, 2.958967, 26.21785], [2.493893, 2.979007, 34.380283], [2.489664, 2.999047, 42.542716], [1.275233, 1.628405, 28.531126], [1.271004, 1.648445, 36.693559], [1.266775, 1.668485, 44.855992], [4.161437, 1.295828, 27.943642], [4.157208, 1.315868, 36.106075], [4.152979, 1.335908, 44.268508], [1.61322, 4.515233, 28.541771], [1.608991, 4.535273, 36.704204], [1.604762, 4.555313, 44.866637], [4.499424, 4.182656, 27.954287], [4.495195, 4.202696, 36.11672], [4.490966, 4.222736, 44.279153], [5.44142, 5.762057, 22.093065], [5.437191, 5.782097, 30.255498], [5.432962, 5.802137, 38.417931], [5.428733, 5.822177, 46.580364], [3.276535, 2.852093, 30.267563], [3.272306, 2.872133, 38.429996], [3.268077, 2.892173, 46.592429], [-0.001057, 5.78601, 24.16149], [-0.005286, 5.80605, 32.323923], [-0.009515, 5.82609, 40.486356], [2.889443, 2.89551, 24.16149], [2.885214, 2.91555, 32.323923], [2.880985, 2.93559, 40.486356], [2.8905, 2.8905, -0.0], [-0.003171, 5.79603, 28.242707], [-0.0074, 5.81607, 36.40514], [-0.011629, 5.83611, 44.567573], [2.887329, 2.90553, 28.242707], [2.8831, 2.92557, 36.40514], [2.878871, 2.94561, 44.567573], [2.933757, 5.70522, 26.211337], [2.929528, 5.72526, 34.37377], [2.925299, 5.7453, 42.536203], [5.741093, 2.833982, 26.21741], [5.736864, 2.854022, 34.379843], [5.732635, 2.874062, 42.542276], [2.84513, 0.0858, 22.111643], [2.840901, 0.10584, 30.274076], [2.836672, 0.12588, 38.436509], [2.832443, 0.14592, 46.598942], [0.033564, 2.977078, 30.268004], [0.029335, 2.997118, 38.430437], [0.025106, 3.017158, 46.59287]]}, "structure_after_relaxing_A": {"symbols": ["O", "O", "O", "O", "O", "O", "O", "O", "O", "O", "O", "O", "O", "O", "O", "O", "O", "O", "O", "O", "O", "O", "O", "O", "O", "O", "O", "O", "O", "O", "O", "O", "O", "Sc", "Sc", "Sc", "Sc", "Sc", "Sc", "Sc", "Sc", "Sc", "Sc", "Sc", "La", "La", "La", "La", "La", "La", "La", "La", "La", "La", "La", "O", "O", "O", "O", "O", "O", "O", "O", "O", "O", "O", "O", "O", "O", "O", "O", "O", "O", "O", "O", "O", "O", "O", "O", "O", "O", "O", "O", "O", "O", "O", "O", "O", "O", "O", "O", "O", "O", "O", "Zr", "Zr", "Zr", "Sn", "Sn", "Sn", "Sn", "Sn", "Sn", "Sn", "Sn", "Sn", "Sn", "Pb", "Pb", "Pb", "Pb", "Pb", "Pb", "Pb", "Pb", "Pb", "Pb", "Pb", "Pb", "Pb"], "cell": [[5.781, 0.0, 0.0], [0.0, 5.781, 0.0], [-0.013744, 0.06513, 48.648789]], "positions": [[1.203808, 1.784695, 48.448884], [1.192157, 1.706819, 7.623401], [1.188121, 1.709848, 15.661693], [4.082657, 1.183681, 8.464512], [4.073192, 1.176868, 16.49923], [1.71045, 4.658337, 48.465549], [1.698343, 4.597319, 7.623401], [1.697338, 4.598507, 15.669219], [4.588843, 4.074181, 8.464512], [4.584447, 4.078, 16.510685], [0.515949, 0.167043, 2.019277], [0.577012, 0.186956, 10.054946], [0.567091, 0.187919, 18.088834], [2.36557, 3.029598, 2.019966], [2.313488, 3.077456, 10.054946], [2.33224, 3.068864, 18.094033], [1.181275, 1.718196, 4.424829], [1.192157, 1.706819, 12.48649], [1.09018, 1.79094, 20.433583], [4.071214, 1.176194, 3.624119], [4.082657, 1.183681, 11.64538], [4.081284, 1.203373, 19.673047], [1.714708, 4.610027, 4.412517], [1.698343, 4.597319, 12.48649], [1.653548, 4.568417, 20.42975], [4.600613, 4.058967, 3.631784], [4.588843, 4.074181, 11.64538], [4.576548, 4.080046, 19.73698], [5.20626, 5.590595, 6.037699], [5.203988, 5.594044, 14.076924], [3.46402, 2.700762, 6.037703], [3.467512, 2.703544, 14.076924], [3.395239, 2.924833, 22.163798], [0.015304, -0.04702, -0.024298], [0.0, 5.781, 8.043957], [-0.006131, 5.785861, 16.085421], [2.8905, 2.8905, 8.043957], [2.892479, 2.885901, 16.087244], [-0.014648, 5.777485, 4.025334], [0.0, 5.781, 12.065935], [-0.003055, 5.79813, 20.087288], [2.904499, 2.893868, 4.039706], [2.8905, 2.8905, 12.065935], [2.865716, 2.851038, 20.107923], [2.902207, 5.578386, 2.01573], [2.941802, 5.54398, 10.054946], [2.933231, 5.529378, 18.097115], [5.732869, 2.651085, 2.020148], [5.729698, 2.65348, 10.054946], [5.734527, 2.666701, 18.11114], [2.839609, 0.235705, 6.034844], [2.839198, 0.23702, 14.076924], [0.04976, 3.125949, 6.03464], [0.051302, 3.12752, 14.076924], [0.027874, 3.125419, 22.05479], [1.246328, 1.682983, 23.809536], [1.321232, 1.614726, 32.056097], [1.34254, 1.626457, 40.210249], [4.171404, 1.333662, 24.477954], [4.177281, 1.346129, 32.593501], [4.232783, 1.436309, 40.756506], [4.152703, 1.315233, 0.447114], [1.548477, 4.443041, 23.807801], [1.593147, 4.484971, 32.054345], [1.57446, 4.503167, 40.208807], [4.482918, 4.1813, 24.474475], [4.449196, 4.216374, 32.591749], [4.402905, 4.294837, 40.750689], [4.472684, 4.165876, 0.459269], [0.35482, 5.772291, 26.241785], [0.333237, 0.049004, 34.392349], [0.332686, 0.121298, 42.554902], [2.487336, 2.95391, 26.212562], [2.493893, 2.979007, 34.380283], [2.499835, 3.090015, 42.532073], [1.313479, 1.594517, 28.567106], [1.271004, 1.648445, 36.693559], [1.306286, 1.669542, 44.826425], [4.178923, 1.320808, 27.936779], [4.157208, 1.315868, 36.106075], [4.259554, 1.462817, 44.243011], [1.574602, 4.480504, 28.567132], [1.608991, 4.535273, 36.704204], [1.596043, 4.562114, 44.837342], [4.451252, 4.231587, 27.937869], [4.495195, 4.202696, 36.11672], [4.396966, 4.335392, 44.246464], [5.376861, 5.618074, 22.15516], [5.432237, 5.78564, 30.258022], [5.432962, 5.802137, 38.417931], [5.4724, 6.011033, 46.577358], [3.279675, 2.842848, 30.268986], [3.272306, 2.872133, 38.429996], [3.216603, 3.112872, 46.608786], [-0.008397, 5.840579, 24.176223], [-0.005286, 5.80605, 32.323923], [-0.010323, 5.832717, 40.487791], [2.88608, 2.904684, 24.163671], [2.885214, 2.91555, 32.323923], [2.8802, 2.941344, 40.480733], [2.883797, 2.875622, -0.005212], [0.004012, 5.80838, 28.249956], [-0.0074, 5.81607, 36.40514], [-0.01467, 5.826977, 44.566585], [2.879083, 2.911008, 28.245496], [2.8831, 2.92557, 36.40514], [2.886193, 2.938429, 44.552577], [2.971902, 5.73181, 26.250525], [2.929528, 5.72526, 34.37377], [2.919362, 5.657839, 42.535085], [5.717879, 2.919633, 26.220273], [5.736864, 2.854022, 34.379843], [5.705362, 2.813592, 42.537612], [2.843642, 0.027524, 22.032719], [2.84076, 0.119745, 30.279334], [2.836672, 0.12588, 38.436509], [2.814761, -0.109357, 46.587545], [0.046912, 2.980155, 30.284615], [0.029335, 2.997118, 38.430437], [0.050353, 2.732573, 46.58291]]}}, "run_times": ["r²SCAN relaxation of a strained layer in the DFT code, 4 runs (20 atoms): 58 to 74 s each on 16 vCPUs (AMD EPYC, Intel Xeon).", "r²SCAN bands and permittivity of a strained layer in the DFT code, 2 runs (20 atoms): 101 to 533 s each on 16 vCPUs (Intel Xeon).", "r²SCAN, HSE06, dielectric-dependent hybrid and spin–orbit levels of a strained layer in the DFT code, 2 runs (20 atoms): 168 to 233 s each on 16 vCPUs (AMD EPYC).", "r²SCAN relaxation of the superlattice (120 atoms): 368 s on 16 vCPUs (Intel Xeon)."]}